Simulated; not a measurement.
{"formula": "C14H18N4O2", "space_group": "P-1", "property": "effective masses", "method": {"name": "r²SCAN+rVV10 without spin–orbit coupling or phonons, as the bare bands' conductivity masses, averaged over each edge's carriers at 300 K", "program": "The DFT code and BoltzTraP2 26.3.1"}, "notes": ["A carrier's mass is the harmonic mean over directions.", "The distance to the next band is the least at one k-point, among the states within 0.1 eV of the edge.", "A density-of-states mass gives the effective density of states at 300 K, and can lie under the conductivity mass where a band isn't parabolic.", "Values are capped at 50 mₑ. A heavier mass is only rough, and the interpolation's noise can make it far too light.", "Coordinates of k are in the reciprocal axes of the conventional cell."], "caution": "Some of these results are doubtful; see the notes after them.", "values": {"electron_mass_mₑ": 21, "electron_masses_by_direction_mₑ": {"at 10° from [110]": 8.8, "at 13° from a": 35, "normal to the ab plane": "over 50"}, "electron_density_of_states_mass_mₑ": 15, "effective_density_of_conduction_states_at_300_K_per_cm3": 1.4e+21, "conduction_bottom_at": "near k = (0.16, 0.22, −0.36)", "distance_to_the_next_conduction_band_eV": 0.0, "hole_mass_mₑ": 10, "hole_masses_by_direction_mₑ": {"at 6° from a": 4.1, "at 17° from b": 19, "normal to the ab plane": "over 50"}, "hole_density_of_states_mass_mₑ": 8.8, "effective_density_of_valence_states_at_300_K_per_cm3": 6.5e+20, "valence_top_at": "zone-boundary point k = (−0.5, 0.5, 0.5)", "distance_to_the_next_valence_band_eV": 0.02}, "structure": {"cell": {"a": 6.123, "b": 9.952, "c": 11.974, "alpha": 107.28, "beta": 102.05, "gamma": 100.8}, "sites": [["C", "2i", 0.0585, 0.4347, 0.3269], ["C", "2i", 0.0221, 0.1055, 0.8642], ["C", "2i", 0.0275, 0.7019, 0.669], ["C", "2i", 0.0744, 0.4661, 0.65], ["C", "2i", 0.1433, 0.7216, 0.2044], ["C", "2i", 0.1592, 0.7659, 0.3395], ["C", "2i", 0.1541, 0.3598, 0.9876], ["C", "2i", 0.2271, 0.2805, 0.617], ["C", "2i", 0.2411, 0.7358, 0.6439], ["C", "2i", 0.2449, 0.0774, 0.9248], ["C", "2i", 0.2915, 0.5021, 0.6269], ["C", "2i", 0.3553, 0.1883, 0.0537], ["C", "2i", 0.3842, 0.3425, 0.0505], ["C", "2i", 0.3778, 0.6393, 0.6232], ["H", "2i", 0.0498, 0.9699, 0.2297], ["H", "2i", 0.0683, 0.2166, 0.3166], ["H", "2i", 0.0305, 0.3471, 0.0422], ["H", "2i", 0.1093, 0.9143, 0.0871], ["H", "2i", 0.1349, 0.6055, 0.1698], ["H", "2i", 0.1584, 0.8797, 0.3777], ["H", "2i", 0.2254, 0.4656, 0.3111], ["H", "2i", 0.1758, 0.469, 0.9824], ["H", "2i", 0.2071, 0.9658, 0.9256], ["H", "2i", 0.2397, 0.1708, 0.6074], ["H", "2i", 0.3046, 0.7814, 0.194], ["H", "2i", 0.2437, 0.1715, 0.1119], ["H", "2i", 0.3185, 0.7509, 0.3891], ["H", "2i", 0.3662, 0.0853, 0.8699], ["H", "2i", 0.4528, 0.4246, 0.1422], ["H", "2i", 0.4643, 0.3314, 0.4012], ["H", "2i", 0.5076, 0.363, -0.0009], ["H", "2i", 0.522, 0.1731, 0.0943], ["O", "2i", 0.1809, 0.9507, 0.6255], ["O", "2i", 0.4759, 0.0813, 0.3643], ["N", "2i", 0.0369, 0.3228, 0.641], ["N", "2i", 0.0624, 0.2546, 0.864], ["N", "2i", 0.3211, 0.8775, 0.635], ["N", "2i", 0.3829, 0.3832, 0.6071]], "relaxed_in": "r²SCAN+rVV10", "starting_structure": "a measured one from the Crystallography Open Database"}, "ground_state": {"method": "r²SCAN+rVV10", "program": "dft", "energy_above_hull_meV_per_atom": 245, "magnetic_order": "none"}, "notes_on_the_results": {"notes": ["Electrons, whose edge lies at a point near k = (0.16, 0.22, −0.36): 8.82 mₑ at 10° from [110], 35.0 at 13° from a and 320 normal to the ab plane, with a harmonic mean of 20.7. Their density-of-states mass, with all bands and valleys, is 14.5 mₑ. At the edge's own wavevector, the next band lies 0.11 eV higher. Among the states within 0.1 eV of the edge, that vertical distance falls to zero.", "Holes, whose edge lies at the zone-boundary point k = (−0.5, 0.5, 0.5): 4.08 mₑ at 6° from a, 19.1 at 17° from b and 5000 normal to the ab plane, with a harmonic mean of 10.1. Their density-of-states mass, with all bands and valleys, is 8.78 mₑ. At the edge's own wavevector, the next band lies 0.09 eV lower. Among the states within 0.1 eV of the edge, that vertical distance falls to about 0.02 eV.", "HSE06 puts the valence top at zone-boundary point k = (0.5, −0.5, 0), so the holes' masses may differ from these.", "The remaining notes are on the crystal's structure and ground state.", "Its volume ends 8% smaller than in the measured structure from which it began. The calculation leaves out thermal and zero-point expansion.", "In our tests on crystals of molecules, so narrow a gap in r²SCAN+rVV10 was typically 25 to 40% narrower than HSE06's, which may itself be too narrow."], "on_the_method": {"known_error": "We have no test on crystals of molecules or on bands as narrow as its electrons' and holes', whose masses depend strongly on the functional, and whose real carriers often hop as small polarons."}}, "run_times": {"this_property": ["r²SCAN+rVV10 single point with band energies, 6 runs (76 atoms, 16 k-points): from 8 s (bands at 2 k-points) to 58 s (bands at 320 k-points) on 16 vCPUs (AMD EPYC), summing to 3.5 min.", "BoltzTraP2, band interpolation and Boltzmann transport (76 atoms, 4 bands, 390 irreducible k-points): 3 s on 4 vCPUs (AMD EPYC).", "Together these used 57 vCPU-minutes."]}}